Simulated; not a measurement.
{"formula": "MnNi5As", "space_group": "P4/mmm", "property": "magnetic moments under pressure", "method": {"name": "r²SCAN, from cells of slightly less and more volume with the shape and atoms relaxed, at 0 K", "program": "dft", "known_error": "In our tests of r²SCAN on three strongly magnetic metals, the net moment's fall with pressure was within 12% of the measured one in two of them, but three times too small in YFe₂, and in 29 crystals whose d ln m/d ln V was 1 or more, another meta-GGA found no magnetic order in half, and typically differed by a factor of two in the rest."}, "notes": ["The remaining notes are on the crystal's structure and ground state.", "r²SCAN can give a metal moments that are too large, or that the real one lacks, and can choose the wrong order."], "values": {"log_moment_slope_with_log_volume": 1.43, "hydrostatic_bulk_modulus_GPa": 172}, "structure": {"cell": {"a": 3.602, "c": 6.491}, "sites": [["Mn", "1a", 0, 0, 0], ["Ni", "1c", 0.5, 0.5, 0], ["Ni", "4i", 0, 0.5, 0.2728], ["As", "1d", 0.5, 0.5, 0.5]], "relaxed_in": "r²SCAN", "starting_structure": "a calculated one from the Alexandria database"}, "ground_state": {"method": "r²SCAN", "program": "dft", "energy_above_hull_meV_per_atom": 45, "magnetic_order": "ferromagnetic"}, "notes_on_the_results": {"notes": ["With 2% less and more volume (steps of 0.02 in ln V), and the shape and atoms relaxed, in the same magnetic order, the pressure changes by +3.60 and −3.28 GPa, which is a bulk modulus of 172 GPa. Each 1% of volume changes a by 0.34% and c by 0.33%.", "The integral of the spin density's size, which is 0.83 μB per atom, changes by −2.94% when squeezed and by +2.79% when stretched, so d ln m/d ln V is 1.43. The net moment changes by −0.136 and +0.127 μB per formula unit."]}, "run_times": {"this_property": ["r²SCAN relaxation in a fixed cell, 5 runs (7 atoms, 980 k-points, spin-polarised): from 10 s (1 step) to 18 s (3 steps) on 16 vCPUs (AMD EPYC), summing to 73 s."]}}